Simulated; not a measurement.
{"film": "amorphous SiOₓ with x = 1.5", "guest": "Re", "charge": "0", "method": "Plane-wave PAW DFT in our DFT code, at Γ, in fixed periodic cells with one added atom of the guest. Many starts were proposed by a learned potential, and r²SCAN found every structure here, with a cutoff of 330 eV, coarse grids and a held total spin. Energies are single points at those structures, with a free spin and the program's search for lower electronic states, in r²SCAN, r²SCAN+rVV10 and PBEsol at 570 eV, and in HSE06 and DD-PBE0 at 510 eV. (The cutoffs are smooth, and the program's warnings quote their upper ends, 10% higher.) Another method may prefer another site, spin or path than r²SCAN's. DD-PBE0 is PBE0 with 1/ε∞ of exact exchange, here 0.39. A full shell with a wide gap was tested for a magnetic state only in r²SCAN. There is no spin–orbit coupling, and no thermal or zero-point term. A cell's highest filled and lowest empty Kohn–Sham levels are given where they lie at the guest, shifted for its images, which can put them outside the gap.", "cells": "The film is modelled by 5 periodic cells, with no surface, which were chosen from 12 for a low energy and a wide gap. Each was built from chosen groups, with no dangling bond, by Wooten, Winer and Weaire's bond switching on our own rough springs, at a chosen 2.2 g/cm³, so its chemistry is assumed, and a deposited film has more defects. The learned potential PET-MAD-S 1.6 then relaxed each, with or without a brief anneal, and kept whichever of 60 or more local disturbances lowered it, and r²SCAN+rVV10 relaxed it to zero stress. This record uses 2 of them.", "check_against_measurements": "This film and charge haven't been checked. In the method's main check, which it missed, singly charged ions' barriers in SiO₂ and As₂Se₃ were about a quarter too low. Six looser comparisons were from 56% too low to 31% too high, and four disputed or doubtful measurements were missed by factors of 2 to 9.", "known_errors": "Cells' barriers scatter by a median 21% of their mean. A missed chain leaves a barrier too high, and a missed site too low. Searched twice as hard from another seed, 11 barriers under 2.8 eV moved by a mean of 7% (37% at worst). Higher ones are usually too high: 11 moved by a mean of 12% (39% at worst), mostly downwards. The RPA, at r²SCAN's structures, differed from 113 full shells' barriers by a mean of 4%, and VASP's r²SCAN from 14 barriers by 1%. In cells four times as large, 9 barriers at charge +1 moved by a mean of 1.4%, and 3 other saddles weren't found again. Real films have rarer and deeper traps, and other defects, than a few small cells do.", "film_alone": {"atoms_in_a_cell": {"Si": 44, "O": 66}, "density_g_per_cm3": 2.22, "r²SCAN_permittivity_at_Γ_as_a_median_of_three_cells": {"static": 4.45, "optical": 2.58}, "gap_at_Γ_eV": {"r²SCAN": 3.25, "r²SCAN+rVV10": 3.2, "PBEsol": 2.83, "HSE06": 4.02, "DD-PBE0": 5.84}}, "definitions": "A cell's barrier is the highest top on the lowest chain of hops found that takes the guest from its lowest site to a site at least 10 Å away, and counts from the lowest site. The search, in r²SCAN, pulled the guest from the low sites in many directions, ran elastic bands between some of them, converged the saddles that mattered, and relaxed to both sides of each. The other methods were run only at the first site and r²SCAN's one or two highest tops, so they can miss their own highest. It's that atom's own barrier, with no field and no other defect. The charge is the whole cell's, and the barrier has no correction for its images. The film's strain energy is that of its atoms as they stand, with the guest taken away, over the untouched film. Its lasting change compares the last site with the first, each emptied and relaxed. Two of the film's atoms count as bonded up to 0.33 Å over their covalent radii's sum, unless both are Si, Ge, B or P and they share two or more N, O or C neighbours. A bond is listed as broken or made only if their distance also changes by over 0.5 Å, and a metal's contacts with metals, Si or Ge aren't listed.", "this_charge's_mean_energy_over_the_stablest_at_mid-gap_eV": {"r²SCAN": 0.0, "HSE06": 0.0}, "mean_barrier_eV": {"r²SCAN": 4.21, "r²SCAN+rVV10": 4.21, "PBEsol": 4.62, "HSE06": 4.34, "DD-PBE0": 4.29}, "methods_spread_percent_of_r²SCAN's": 10, "methods_agree_on_the_cells'_order": true, "rates": {"about": "log₁₀ of the rate a second of such a move, from each method's mean barrier, with an assumed prefactor of 10¹³ a second, no field, and the film and the charge unchanged. An error of 0.2 eV is 1.5 powers of ten at 400 °C.", "100 °C": {"r²SCAN": -43.9, "r²SCAN+rVV10": -43.9, "PBEsol": -49.4, "HSE06": -45.6, "DD-PBE0": -44.9, "r²SCAN's_slowest_and_fastest_cells": [-50.3, -37.5]}, "400 °C": {"r²SCAN": -18.5, "r²SCAN+rVV10": -18.5, "PBEsol": -21.6, "HSE06": -19.5, "DD-PBE0": -19.1, "r²SCAN's_slowest_and_fastest_cells": [-22.1, -15.0]}}, "by_cell": {"cell 1": {"search": "8 paths that a learned potential proposed, 387 pulls (150 of them drawing together atoms of the film that had lost a bond) and 11 bands met 269 sites and 43 converged saddles, in 19,992 force calls, of which the last 7,462 gained little or nothing.", "barrier_eV": {"r²SCAN": 4.69, "r²SCAN+rVV10": 4.68, "PBEsol": 5.46, "HSE06": 4.89, "DD-PBE0": 4.77}, "r²SCAN": {"lowest_site": {"film's_bonds_changed": {"broken": {"Si–Si": 3, "Si–O": 2}, "made": {"Si–O": 4}}, "neighbours_Å": "Si 2.25, Si 2.29, Si 2.32, Si 2.42, Si 2.48, Si 2.51", "cell's_moment_μB": 1.0, "guest's_Hirshfeld_moment_μB": 0.47, "highest_filled_level": {"over_the_film's_valence_edge_eV": 0.91, "share_on_the_guest": 0.36}, "lowest_empty_level": {"over_the_film's_valence_edge_eV": 1.86, "share_on_the_guest": 0.35}, "film's_strain_energy_eV": 9.05, "atoms_within_3.6_Å_of_the_guest_xyz": "Si 0.51 1.60 1.49; Si 1.57 -0.84 1.43; Si -1.41 0.02 -1.84; Si -0.15 2.13 -1.14; Si 1.74 -0.95 -1.50; Si -1.77 -1.23 1.28; O -1.33 1.73 -2.51; O -0.32 1.95 2.82; O -3.24 -1.16 0.43; O 1.10 -1.69 -2.85; O 1.76 2.63 1.49; O -1.03 3.34 -0.37; O 2.70 -2.20 -0.85"}, "highest_top": {"distance_from_the_lowest_site_Å": 5.3, "film's_bonds_changed_since_then": {"broken": {"Si–O": 4}, "made": {"Si–Si": 3, "Si–O": 2}}, "neighbours_Å": "O 2.16, O 2.31, O 2.33", "cell's_moment_μB": 3.0, "guest's_Hirshfeld_moment_μB": 2.69, "highest_filled_level": {"over_the_film's_valence_edge_eV": 1.59, "share_on_the_guest": 0.58}, "lowest_empty_level": {"over_the_film's_valence_edge_eV": 2.85, "share_on_the_guest": 0.62}, "film's_strain_energy_eV": 1.16, "atoms_within_3.6_Å_of_the_guest_xyz": "O -0.07 1.08 1.87; O -0.92 -0.55 -2.05; O 1.93 0.48 -1.23; Si -1.01 1.17 -2.16; Si 1.09 1.83 -1.80; Si 2.79 0.02 0.14; Si 1.42 1.90 2.03; O 2.59 0.94 1.51; O 1.42 -2.73 -0.72; O -2.15 2.01 -1.30; O -2.17 -1.64 1.86; Si -1.48 1.82 2.51; Si 2.73 -2.28 0.19; O -1.97 2.70 1.29"}, "hops": [{"top_eV": 3.69, "top_is": "the highest point of a pull or a band, as no saddle converged", "neighbours_at_the_top_Å": "Si 2.26, Si 2.33, Si 2.45, Si 2.46, Si 2.53, Si 2.66", "next_site_eV": 0.57, "neighbours_there_Å": "Si 2.27, Si 2.35, Si 2.37, Si 2.41, Si 2.45, Si 2.57", "guest_moves_Å": 0.2, "film's_largest_move_Å": 1.2, "lesser_sites_passed": 1}, {"top_eV": 2.61, "top_is": "the highest point of a pull or a band, as no saddle converged", "neighbours_at_the_top_Å": "O 2.12, Si 2.26, Si 2.34, Si 2.46, Si 2.51", "next_site_eV": 0.8, "neighbours_there_Å": "O 2.20, Si 2.23, Si 2.33, Si 2.35, Si 2.52", "guest_moves_Å": 1.1, "film's_largest_move_Å": 0.9, "lesser_sites_passed": 1}, {"top_eV": 2.31, "neighbours_at_the_top_Å": "Si 2.15, O 2.17, Si 2.32, Si 2.34", "next_site_eV": 1.1, "neighbours_there_Å": "Si 2.30, Si 2.34, Si 2.34, Si 2.38, O 2.41", "guest_moves_Å": 1.9, "film's_largest_move_Å": 1.3, "lesser_sites_passed": 1}, {"top_eV": 3.97, "neighbours_at_the_top_Å": "O 1.96, Si 2.32, Si 2.35, Si 2.40, O 2.51", "next_site_eV": 0.88, "neighbours_there_Å": "Si 2.22, Si 2.27, Si 2.33, Si 2.59, Si 2.60, Si 2.63, Si 2.79", "guest_moves_Å": 2.6, "film's_largest_move_Å": 2.6, "lesser_sites_passed": 9}, {"top_eV": 4.69, "neighbours_at_the_top_Å": "O 2.16, O 2.31, O 2.33", "next_site_eV": 2.89, "neighbours_there_Å": "O 1.90, Si 2.18, Si 2.34, O 2.51", "guest_moves_Å": 5.7, "film's_largest_move_Å": 2.7, "lesser_sites_passed": 11}, {"top_eV": 4.4, "neighbours_at_the_top_Å": "O 1.87, Si 2.34, O 2.51, O 2.75", "next_site_eV": 2.95, "neighbours_there_Å": "Si 2.13, Si 2.27, O 2.29, Si 2.36", "guest_moves_Å": 6.4, "film's_largest_move_Å": 1.6, "lesser_sites_passed": 5}], "film's_bonds_changed_at_the_end": {"broken": {"Si–Si": 2, "Si–O": 4}, "made": {"Si–Si": 3, "Si–O": 2}}, "lasting_change_in_the_film_eV": -3.95}}, "cell 2": {"search": "7 paths that a learned potential proposed, 524 pulls (212 of them drawing together atoms of the film that had lost a bond) and 14 bands met 224 sites and 43 converged saddles, in 25,113 force calls, of which the last 7,606 gained little or nothing.", "barrier_eV": {"r²SCAN": 3.74, "r²SCAN+rVV10": 3.75, "PBEsol": 3.77, "HSE06": 3.8, "DD-PBE0": 3.82}, "r²SCAN": {"lowest_site": {"film's_bonds_changed": {"broken": {"Si–Si": 3}}, "neighbours_Å": "Si 2.21, Si 2.25, O 2.35, Si 2.40, Si 2.47", "cell's_moment_μB": 1.0, "guest's_Hirshfeld_moment_μB": 0.42, "highest_filled_level": {"over_the_film's_valence_edge_eV": 0.85, "share_on_the_guest": 0.31}, "lowest_empty_level": {"over_the_film's_valence_edge_eV": 1.95, "share_on_the_guest": 0.34}, "film's_strain_energy_eV": 4.3, "atoms_within_3.6_Å_of_the_guest_xyz": "Si 0.39 -1.99 -0.87; Si -0.93 0.44 -2.00; O 2.15 0.79 0.52; Si 0.14 -1.30 2.01; Si -2.42 -0.38 0.32; Si 2.15 -0.06 1.99; O -0.90 2.90 0.29; O -1.59 1.94 -2.18; O -0.44 2.03 2.67; O -0.67 -3.18 -1.03; O -2.85 -0.42 1.94; O 1.73 -2.62 -1.50; O -1.50 -0.51 -3.18"}, "highest_top": {"distance_from_the_lowest_site_Å": 4.5, "film's_bonds_changed_since_then": {"broken": {"Si–Si": 1, "Si–O": 1}, "made": {"Si–Si": 3}}, "neighbours_Å": "O 1.89, Si 2.30, Si 2.32, Si 2.37", "cell's_moment_μB": 3.0, "guest's_Hirshfeld_moment_μB": 2.04, "highest_filled_level": {"over_the_film's_valence_edge_eV": 0.52, "share_on_the_guest": 0.31}, "lowest_empty_level": {"over_the_film's_valence_edge_eV": 1.3, "share_on_the_guest": 0.46}, "film's_strain_energy_eV": 6.87, "atoms_within_3.6_Å_of_the_guest_xyz": "O -0.39 -1.74 0.61; Si 1.73 0.46 1.44; Si 0.37 2.18 0.69; Si -0.79 1.12 -1.94; O -2.09 0.08 -1.78; O -1.69 0.35 2.33; O 2.35 -0.14 -1.89; Si -1.61 1.90 1.83; Si 3.05 0.44 -0.51; O 1.57 -0.27 2.90; O 0.13 0.74 -3.23; Si -0.02 -3.28 0.70; O -2.78 2.11 0.74"}, "hops": [{"top_eV": 3.4, "neighbours_at_the_top_Å": "O 1.89, Si 2.18, Si 2.33, Si 2.41", "next_site_eV": 2.28, "neighbours_there_Å": "O 1.89, Si 2.22, Si 2.37, Si 2.37, Si 2.38", "guest_moves_Å": 3.9, "film's_largest_move_Å": 1.8, "lesser_sites_passed": 6}, {"top_eV": 3.74, "neighbours_at_the_top_Å": "O 1.89, Si 2.30, Si 2.32, Si 2.37", "next_site_eV": 2.35, "neighbours_there_Å": "O 1.89, Si 2.23, Si 2.29, Si 2.32, Si 2.35", "guest_moves_Å": 1.2, "film's_largest_move_Å": 1.6, "lesser_sites_passed": 1}, {"top_eV": 2.87, "top_is": "the highest point of a pull or a band, as no saddle converged", "neighbours_at_the_top_Å": "O 1.89, Si 2.23, Si 2.28, Si 2.29, Si 2.31", "next_site_eV": 2.12, "neighbours_there_Å": "Si 2.21, O 2.24, Si 2.25, Si 2.27, Si 2.30, O 2.50", "guest_moves_Å": 0.3, "film's_largest_move_Å": 1.0, "lesser_sites_passed": 1}, {"top_eV": 3.42, "neighbours_at_the_top_Å": "Si 2.17, O 2.28, Si 2.31, Si 2.32", "next_site_eV": 2.16, "neighbours_there_Å": "Si 2.29, Si 2.39, Si 2.46, Si 2.47, Si 2.50, O 2.74", "guest_moves_Å": 1.3, "film's_largest_move_Å": 1.1, "lesser_sites_passed": 1}, {"top_eV": 2.69, "neighbours_at_the_top_Å": "Si 2.26, Si 2.42, Si 2.46, Si 2.51, Si 2.55, Si 2.99", "next_site_eV": 1.94, "neighbours_there_Å": "Si 2.21, O 2.26, Si 2.32, Si 2.39, O 2.45", "guest_moves_Å": 2.0, "film's_largest_move_Å": 1.2, "lesser_sites_passed": 2}, {"top_eV": 2.51, "neighbours_at_the_top_Å": "O 2.21, Si 2.24, Si 2.36, Si 2.43, Si 2.68", "next_site_eV": 0.77, "neighbours_there_Å": "Si 2.34, Si 2.43, Si 2.44, Si 2.52, Si 2.73", "guest_moves_Å": 2.4, "film's_largest_move_Å": 1.2, "lesser_sites_passed": 1}], "film's_bonds_changed_at_the_end": {"broken": {"Si–Si": 1}, "made": {"Si–Si": 2}}, "lasting_change_in_the_film_eV": 0.0}}}, "doubts": ["Some of these results are doubtful; see the notes after them."], "notes_on_the_results": {"doubts": ["At the highest top in cell 1, the state in r²SCAN, r²SCAN+rVV10, PBEsol, HSE06 and DD-PBE0 has a moment of about 3 μB, but the structure was found with 1.", "At the highest top in cell 2, the state in r²SCAN, r²SCAN+rVV10, HSE06 and DD-PBE0 has a moment of about 3 μB, but the structure was found with 1.", "In cell 2 the guest leaves the film damaged, so a lower way probably exists, which may be a collective one."]}, "run_times": ["further relaxations at one charge, in r²SCAN at the searches' cutoff, in our DFT code, 2 runs (111 atoms): 176 to 229 s each on one H100.", "a stretch of the search for hops, in r²SCAN at the searches' cutoff, in our DFT code, 5 runs (111 atoms): 556 to 4,229 s each on one H100.", "searches for saddles and their ends with a learned potential, and not DFT, 4 runs (111 atoms): 262 to 387 s each on one shared H100.", "saddles from proposed paths, in r²SCAN at the searches' cutoff, in our DFT code, 2 runs (111 atoms): 439 to 605 s each on one H100.", "single points in r²SCAN, with the search for lower states, in our DFT code, 8 runs (110 to 111 atoms): 88 to 1,135 s each on 8 vCPUs (AMD EPYC 9755).", "single points in r²SCAN, then r²SCAN+rVV10, then PBEsol, with the search for lower states, in our DFT code, 4 runs (111 atoms): 241 to 453 s each on 8 vCPUs (AMD EPYC 9755).", "single points in HSE06, then DD-PBE0, with the search for lower states, in our DFT code, 4 runs (111 atoms): 24 to 46 s each on one H100.", "relaxations of the film with the guest taken out, in r²SCAN at the searches' cutoff, in our DFT code, 2 runs (110 atoms): 371 to 535 s each on 4 vCPUs (AMD EPYC 9755)."]}